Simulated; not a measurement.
{"formula": "Sc4NiAl3", "space_group": "P4/mmm", "property": "plasma frequency and Fermi velocity", "method": {"name": "r²SCAN", "program": "The DFT code and BoltzTraP2 26.3.1", "known_error": "In our tests on 28 metals, its plasma frequencies missed the measured ones by 13% in the median and were mostly too high, most of all in the magnets Fe and FeSn, at 1.7 and 2.6 times the measured."}, "notes": ["BoltzTraP2 interpolated the bands from 156 irreducible k-points. The sums over the Fermi surface are at 300 K, without spin–orbit coupling. The plasma frequency is Drude's, unscreened. All electrons are taken to have one mean free path λ, which isn't calculated. Correlations that make electrons heavier are left out."], "structure": {"cell": {"a": 3.288, "c": 13.534}, "sites": [["Sc", "2g", 0, 0, 0.1094], ["Sc", "2g", 0, 0, 0.3695], ["Ni", "1c", 0.5, 0.5, 0], ["Al", "1d", 0.5, 0.5, 0.5], ["Al", "2h", 0.5, 0.5, 0.2399]], "relaxed_in": "r²SCAN", "starting_structure": "a calculated one from the Alexandria database"}, "values": {"plasma_frequency_eV": 3.38, "rms_fermi_velocity_1e5_m_per_s": 4.52, "resistivity_times_mean_free_path_1e-16_ohm_m2": 20.4, "lowest_plasma_frequency_eV": 3.07, "highest_plasma_frequency_eV": 3.53, "resistivity_times_mean_free_path_along_best_axis_1e-16_ohm_m2": 18.8, "resistivity_times_mean_free_path_along_worst_axis_1e-16_ohm_m2": 24.5}, "ground_state": {"method": "r²SCAN", "program": "dft", "energy_above_hull_meV_per_atom": 54, "magnetic_order": "none"}, "notes_on_the_results": {"notes": ["The plasma frequency is 3.53 eV in the ab plane and 3.07 along c, with a root mean square of 3.38. On their own k-mesh, these sums have 0.39 states per eV and atom at the Fermi level.", "The resistivity times λ is 18.8 × 10⁻¹⁶ Ω m² in the ab plane and 24.5 along c, with a harmonic mean of 20.4."]}, "run_times": {"this_property": ["r²SCAN single point with band energies, 2 runs (8 atoms, 288 k-points): 10 s (bands at 63 k-points) and 15 s (bands at 156 k-points) on 4 vCPUs (AMD EPYC).", "r²SCAN single point with band energies (8 atoms, 288 k-points, bands at 320 k-points): 13 s on 16 vCPUs (AMD EPYC).", "BoltzTraP2, band interpolation and Boltzmann transport, 2 runs (8 atoms, 7 bands): 5 s (63 irreducible k-points) and 5 s (156 irreducible k-points) on 4 vCPUs (AMD EPYC).", "Together these used 5.8 vCPU-minutes."]}}